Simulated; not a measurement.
{"formula": "BeSiAs2", "space_group": "I-42d", "property": "surface energy and band edges", "of": {"face": "(0 0 1)", "termination": "half a plane of As, with BeSi at 1.33 Å beneath it as cut"}, "method": {"name": "r²SCAN on a slab, with HSE06 for the band edges that are marked so", "program": "dft", "known_error": "In our tests on ten faces, ionisation energies were on average 0.4 eV off in HSE06 and 0.8 in r²SCAN, and up to 1.1 and 1.7 too low (MgO), and seven faces' affinities 0.3 and 0.4 eV off on average, and up to 0.9 and 1.2; the surface energy is untested."}, "notes": ["The band edges are the crystal's own, and leave out the face's states in the gap.", "The cut leaves half of one plane on each side, and a face that ends in a whole plane can have very different values.", "The cut breaks 7.0 Be–As (2.26 Å) and 7.0 Si–As (2.36 Å) bonds per nm², for the two new faces together.", "The slab is bare and stoichiometric. A learned potential (PET-OMat) chose its cut and starting positions, from which r²SCAN relaxed it, with its middle held. A reconstruction may have been missed.", "The remaining notes are on the crystal's structure and ground state.", "The gap in r²SCAN is typically 20 to 30% too narrow, by our tests."], "caution": "Some of these results are doubtful; see the notes after them.", "structure": {"cell": {"a": 5.334, "c": 10.646}, "sites": [["Be", "4a", 0, 0, 0], ["Si", "4b", 0, 0, 0.5], ["As", "8d", 0.2331, 0.25, 0.125]], "relaxed_in": "r²SCAN", "starting_structure": "a calculated one from the Materials Project", "slab": {"atoms": 64, "thickness_A": 21.3, "surface_cell": {"a": 5.33, "b": 10.67, "gamma": 90.0}}}, "values": {"surface_energy_J_per_m2": 1.29, "ionisation_energy_eV": 5.61, "electron_affinity_eV": 4.29, "ionisation_energy_hse06_eV": 5.83, "electron_affinity_hse06_eV": 4.17, "gap_at_face_eV": 0.66, "empty_surface_states_below_conduction_bottom_eV": 0.66, "tensile_surface_stress_averaged_over_directions_N_per_m": 1.0, "outer_atoms_move_out_from_slab_middle_A": {"As": 0.06}}, "ground_state": {"method": "r²SCAN", "program": "dft", "energy_above_hull_meV_per_atom": 0, "magnetic_order": "none"}, "notes_on_the_results": {"notes": ["Another cut of this face, which the learned potential puts about as low or lower, wasn't calculated to the end or failed a check."]}, "run_times": {"this_property": ["The learned potential PET-OMat, first guess at the structure, which DFT may not use (8 atoms): 8 s on 4 vCPUs (AMD EPYC).", "The learned potential PET-OMat, screening and relaxations of candidate slabs, 3 runs (at most 128 atoms): from 39 s (1 face) to 3.1 min (13 faces) on 16 vCPUs, summing to 4.7 min.", "r²SCAN relaxation in a fixed cell, 11 runs (cell with vacuum): from 18 s (24 atoms, 9 k-points, 5 steps) to 2.2 min (80 atoms, 12 k-points, 6 steps) on 16 vCPUs (AMD EPYC), summing to 11 min.", "r²SCAN single point, 24 runs: from 12 s (16 atoms, 126 k-points) to 3.8 min (80 atoms, 54 k-points, cell with vacuum) on 16 vCPUs (AMD EPYC), summing to 21 min.", "r²SCAN single point, 7 runs: from 12 s (8 atoms, 96 k-points) to 2.6 min (8 atoms, 1,386 k-points) on 4 vCPUs, summing to 5.5 min.", "r²SCAN single point with band energies, 4 runs (cell with vacuum): from 61 s (40 atoms, 25 k-points, bands at 20 k-points) to 2.4 min (80 atoms, 18 k-points, bands at 18 k-points) on 16 vCPUs (AMD EPYC), summing to 7.2 min.", "r²SCAN single point with band energies, 2 runs (8 atoms, bands at 1 k-point): 6 s (75 k-points) and 9 s (5×5×5 k-mesh) on 4 vCPUs.", "HSE06 single point with band energies (8 atoms, 5×5×5 k-mesh, bands at 2 k-points): 26 s on 16 vCPUs (AMD EPYC).", "HSE06 single point, 5 runs (cell with vacuum): from 4.8 min (24 atoms, 9 k-points) to 22 min (48 atoms, 6 k-points) on 16 vCPUs (AMD EPYC), summing to 62 min.", "Together these used 29 vCPU-hours.", "These runs were for 6 cuts of its faces together."]}}